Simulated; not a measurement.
{"formula": "Zr2GaSi", "space_group": "P2_1/m", "property": "optical response and colour of a metal", "method": {"name": "r²SCAN", "program": "dft", "known_error": "In our tests on 21 metals, its reflectance near 633 nm missed the measured one by 4 percentage points in the median, but by 19 to 28 in copper, TiN and AuAl₂, and in an earlier test by 38 in VN."}, "notes": ["The spectrum is that of independent particles, without local fields or spin–orbit coupling. The free electrons' damping isn't calculated, but taken as 0.1 eV. The transitions between bands are smeared by 0.1 eV, and their lifetimes, which would smooth peaks and dips, are left out.", "A reflectance is a flat surface's at normal incidence, and the colour is that of its mirror reflection in daylight. They and ε are means over polarisations. The film is free-standing and has that mean ε, and the sunlight is AM1.5G. The sphere is far smaller than the wavelength, and a value for a range is a mean over photon energy.", "The lowest plasmon is taken as the first energy at which ε₁ rises through zero with an ε₂ under 2, or under 5 if that zero is sharp. The strongest peak of energy loss can lie far higher. Over 8 eV ε₁ often grazes zero, so the plasmon can be many eV wide, and another zero could have counted. Its energy hasn't been tested against measurement."], "values": {"unscreened_plasma_energy_of_free_electrons_eV": 3.69, "least_unscreened_plasma_energy_over_polarisations_eV": 2.68, "polarisation_of_plasmon_and_onset": "in the direction in which the crystal conducts best", "lowest_plasmon_eV": 16.85, "interband_onset_eV": null, "reflectance_percent": {"450 nm": 46, "550 nm": 48, "633 nm": 47, "650 nm": 47}, "permittivity_at_633_nm": {"ε1": 6.1, "ε2": 18}, "interband_ε2": {"0.5 eV": 23, "0.75 eV": 25, "1 eV": 22, "1.25 eV": 20, "1.5 eV": 20, "2 eV": 17, "3 eV": 14, "5 eV": 9.3}, "colour_CIELAB": {"L*": 75, "a*": -1, "b*": 2, "C*": 2}, "sunlight_absorbed_by_an_opaque_piece_percent": 49, "daylight_through_a_10_nm_film_percent": 26, "width_of_hyperbolic_range_eV": 0.0, "absorption_of_a_small_sphere_in_water_um2_per_um3": {"400 to 700 nm": 13, "700 to 1350 nm": 5.9}, "mean_interband_ε2_from_800_to_2500_nm": 22}, "structure": {"cell": {"a": 5.399, "b": 3.798, "c": 7.659, "beta": 110.11}, "sites": [["Zr", "2e", 0.2047, 0.25, 0.424], ["Zr", "2e", 0.7231, 0.25, 0.9322], ["Ga", "2e", 0.6232, 0.25, 0.2907], ["Si", "2e", 0.1335, 0.25, 0.7909]], "relaxed_in": "r²SCAN", "starting_structure": "a calculated one from the Alexandria database"}, "ground_state": {"method": "r²SCAN", "program": "dft", "energy_above_hull_meV_per_atom": 0, "magnetic_order": "none"}, "notes_on_the_results": {"notes": ["The free electrons' plasma energy is 3.69 eV (4.9 along b, 3.1 at 4° from a and 2.7 nearly perpendicular to the ab plane). The plasmon is given for light polarised in the direction in which the crystal conducts best. That polarisation's ε₁ first rises through zero at 1.20 eV, but with an ε₂ of 15 that is too damped to count as a plasmon. The lowest zero that is sharp, or has little loss, is the plasmon at 16.85 eV.", "Up to 8 eV, the mean ε₂ of the transitions between bands has a local peak of 13 at 6.5 eV. For light polarised in the direction in which the crystal conducts best, the ε₂ of the transitions between bands is already over 1 at 0.3 eV, the lowest energy that is looked at, so no onset is given. A clear window, in which it stays under 1 just above the plasmon, is looked for only where the plasmon lies under 5 eV.", "At 633 nm, depending on the polarisation, the reflectance runs from 42 to 50%, a contrast of 8 points.", "The absorption of a small sphere of it in water has no strong, clear peak between 0.5 and 5 eV, but rises to 46 μm² per μm³ by 5 eV. The sphere's plasmon needs ε₁ near −3.5 and a small ε₂.", "From 0.51 eV to 1.19 eV, ε₁ is negative for one polarisation and positive for another, and that is the widest of several such stretches. But to count as hyperbolic it has to be larger in size than ε₂ in both, and no such range is 0.05 eV wide. Within that stretch it comes nearest at 0.92 eV, where ε is −13 + 17i along b and 16 + 22i at 39° from c."]}, "run_times": {"this_property": ["r²SCAN single point with independent-particle optics (8 atoms, 420 k-points, 210-point k-mesh for the optics, 106 bands, k·p interpolation between the k-points): 78 s on 4 vCPUs (AMD EPYC)."]}}